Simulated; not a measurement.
{"formula": "Sc2SiO5", "space_group": "I4_1/amd", "property": "large polarons", "method": {"name": "r²SCAN, by Fröhlich's model and Feynman's solution of it, from the band masses, the Born charges and the vibrations at Γ", "program": "dft", "known_error": "In our tests on six simple semiconductors and halides, the electrons' coupling lay within 20% of the value that follows from measurements in five (listed by Devreese, arXiv:cond-mat/0004497) and was half of it in CuCl (whose measured phonon we took from memory), and holes, edges of d or f bands and compounds of Pb, Bi or Po weren't tested."}, "notes": ["Masses are in electron masses, at the polar phonons' energy from each band edge, and α is the Fröhlich coupling. The model leaves out short-range forces, which can trap a carrier whatever its α.", "Here k is in the reciprocal vectors of the cell that is given.", "The remaining notes are on the crystal's structure and ground state.", "The gap in r²SCAN is typically 20 to 30% too narrow, by our tests."], "structure": {"origin_choice": 2, "cell": {"a": 5.586, "c": 12.716}, "sites": [["Sc", "8c", 0, 0, 0], ["Si", "4b", 0, 0.25, 0.375], ["O", "4a", 0, 0.75, 0.125], ["O", "16h", 0, 0.0025, 0.3062]], "relaxed_in": "r²SCAN", "starting_structure": "a calculated one from the Alexandria database"}, "values": {"electron_frohlich_coupling": 2.48, "electron_polaron_binding_meV": 214, "electron_polaron_mass_m_e": 1.3, "hole_frohlich_coupling": 3.86, "hole_polaron_binding_meV": 340, "hole_polaron_mass_m_e": 4.8, "mean_longitudinal_polar_phonon_meV": 83}, "ground_state": {"method": "r²SCAN", "program": "dft", "energy_above_hull_meV_per_atom": 65, "magnetic_order": "none"}, "notes_on_the_results": {"notes": ["ε∞ is 3.50 and ε₀ is 13.2, and 1/ε∞ − 1/ε₀, as a mean over directions, is 0.211. The longitudinal polar modes that screen most lie between 54 and 126 meV.", "Electrons, at Γ: the conductivity mass is 0.81, and α uses ⟨√m⟩² = 0.81. Summed over the polar modes, α is 2.48, and with a mean phonon of 83 meV the length √(ħ/2mω) is 7.5 Å. The polaron is bound by 214 meV, and its mass is 1.3.", "Holes, at the zone-boundary point k = (0, 0, 1): the conductivity mass is 1.9, and α uses ⟨√m⟩² = 2.0, over 2 bands. Summed over the polar modes, α is 3.86, and with a mean phonon of 83 meV the length √(ħ/2mω) is 4.8 Å. The polaron is bound by 340 meV, and its mass is 4.8. The bands' mixing, which is left out, would make the polaron heavier. So heavy a carrier, with so short a length, may really be a small polaron, which this model doesn't describe. Another valley at the zone-boundary point k = (0.5, 0, 0.5), 0.06 eV further from the gap, is left out.", "The remaining notes are on the crystal's structure and ground state.", "Another structure of this formula, one from the Materials Project in space group C2/c, lies 49 meV per atom below the crystal."]}, "run_times": {"this_property": ["r²SCAN DFPT Γ-point phonons, permittivity and Born charges with their ground state (16 atoms, 75 k-points, further k-points of its own for the field's response): 30 s on 16 vCPUs (AMD EPYC).", "r²SCAN single point with band energies, 5 runs (16 atoms, 75 k-points): from 7 s (bands at 5 k-points) to 15 s (bands at 49 k-points) on 4 vCPUs (AMD EPYC), summing to 52 s.", "Together these used 11 vCPU-minutes."]}}